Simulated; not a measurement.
{"formula": "RbOsCl6", "space_group": "R-3m", "property": "altermagnetism and spin splitting", "method": {"name": "r²SCAN+rVV10", "program": "dft", "known_error": "Its classing of a given order agreed with a second analysis for all 137 antiferromagnets in our tests, so it is as sure as the calculated order and structure."}, "notes": ["In the calculated order, spins are opposed in all of the Os–Os pairs at 6.11 Å and in none at 7.79 Å. The real crystal's pattern can be another.", "The values leave out spin–orbit coupling.", "The remaining notes are on the crystal's structure and ground state.", "Without a U, the gap in r²SCAN+rVV10 of a compound with moments on an open d shell can be several times too narrow.", "With spin–orbit coupling a gap in r²SCAN+rVV10 is usually too narrow, so it needn't be nearer the real one than the gap without.", "The magnetic orders were compared without spin–orbit coupling, which is strong on Os, and can change which is lowest.", "r²SCAN+rVV10 can choose the wrong magnetic order, or give one to a crystal that really has none."], "caution": "The crystal's structure or ground state is in some doubt; see the notes after the results.", "values": {"is_altermagnet": false, "largest_spin_moment_within_a_sphere_μB": 1.6}, "structure": {"cell": {"a": 9.405, "c": 8.381}, "sites": [["Rb", "3a", 0, 0, 0], ["Os", "3b", 0, 0, 0.5], ["Cl", "18h", 0.1152, 0.8848, 0.6598]], "relaxed_in": "r²SCAN+rVV10", "starting_structure": "a calculated one, made by putting other elements into a structure from the Materials Project or the Crystallography Open Database and relaxing it with the learned potential PET-OMat"}, "ground_state": {"method": "r²SCAN+rVV10", "program": "dft", "energy_above_hull_meV_per_atom": 24, "magnetic_order": "antiferromagnetic"}, "notes_on_the_results": {"notes": ["It isn't an altermagnet, since a translation takes one spin's atoms to the other's, which makes the two spins' bands the same at every k-point. None of the orders that were searched is one.", "The remaining notes are on the crystal's structure and ground state.", "The crystal lies 24 meV per atom above another structure of this formula, one built by analogy with a form of CsOsCl₆, in space group C2/c."]}}